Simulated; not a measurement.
{"formula": "In2TeS2", "space_group": "I4_1md", "property": "surface energy and band edges", "of": {"face": "(1 0 1)", "terminations": ["half a plane of Te, with S at 0.91 Å beneath it as cut", "half a plane of Te, with In at 0.66 Å beneath it as cut"]}, "method": {"name": "r²SCAN+rVV10 on a slab, with HSE06 for the band edges that are marked so", "program": "dft", "known_error": "We haven't tested such a face's values against measurement."}, "notes": ["The surface stress is rough: in our test on one face of a metal, it went from 0.8 to 1.9 N/m with the mesh and the thickness.", "The cut leaves half of one plane on each side, and a face that ends in a whole plane can have very different values.", "The cut breaks 2.0 In–S (2.47 Å) and 2.0 In–Te (2.73 Å) bonds per nm², for the two new faces together.", "The slab's two sides differ, so its energy and stress are their means, and any pair of numbers is in the order of the terminations.", "The slab is bare and stoichiometric. A learned potential (PET-OMat) chose its cut and starting positions, from which r²SCAN+rVV10 relaxed it, with its middle held. A reconstruction may have been missed.", "The values leave out spin–orbit coupling.", "The remaining notes are on the crystal's structure and ground state.", "The gap in r²SCAN+rVV10 is typically 20 to 30% too narrow, by our tests."], "caution": "Some of these results are doubtful; see the notes after them.", "values": {"mean_surface_energy_J_per_m2": 0.62, "ionisation_energy_eV": null, "electron_affinity_eV": null, "mean_tensile_surface_stress_averaged_over_directions_N_per_m": -0.1, "outer_atoms_move_out_from_slab_middle_A": [{"Te": -0.19}, {"Te": 0.43}]}, "structure": {"cell": {"a": 7.53, "c": 10.926}, "sites": [["In", "8b", 0, 0.2286, 0], ["Te", "4a", 0, 0, 0.5843], ["S", "8b", 0, 0.2555, 0.2255]], "relaxed_in": "r²SCAN+rVV10", "starting_structure": "a calculated one, made by putting other elements into a structure from the Materials Project or the Crystallography Open Database and relaxing it with the learned potential PET-OMat", "slab": {"atoms": 80, "thickness_A": 24.8, "surface_cell": {"a": 7.63, "b": 13.1, "gamma": 90.9}}}, "ground_state": {"method": "r²SCAN+rVV10", "program": "dft", "energy_above_hull_meV_per_atom": 35, "magnetic_order": "none"}, "notes_on_the_results": {"notes": ["Once relaxed, the slab seems to have an electric field inside, which tilts its levels from one face to the other. So its levels are unreliable, and aren't given as values.", "Relaxing forms new Te–Te bonds of 2.78 Å.", "It moves Te atoms by up to 1.8 Å, so the values are of a face that has rearranged, and may no longer end as it was cut.", "The slab has next to no gap, because its faces have states of their own or charge passes between them. Moments or a larger reconstruction could open a gap and lower the energy.", "Another cut of this face, which the learned potential puts about as low or lower, wasn't calculated to the end or failed a check."]}, "run_times": {"this_property": ["The learned potential PET-OMat, first guess at the structure, which DFT may not use (10 atoms): 7 s on 4 vCPUs (AMD EPYC).", "The learned potential PET-OMat, screening and relaxations of candidate slabs, 3 runs (at most 128 atoms): from 87 s (1 face) to 5.2 min (12 faces) on 16 vCPUs, summing to 8.1 min.", "r²SCAN+rVV10 single point, 21 runs: from 13 s (20 atoms, 30 k-points) to 7.9 min (80 atoms, 40 k-points, cell with vacuum) on 16 vCPUs, summing to 48 min.", "r²SCAN+rVV10 single point, 5 runs: from 9 s (10 atoms, 45 k-points) to 26 s (30 atoms, 4 k-points, cell with vacuum) on 4 vCPUs (AMD EPYC), summing to 78 s.", "r²SCAN+rVV10 relaxation in a fixed cell, 8 runs (cell with vacuum): from 43 s (30 atoms, 9 k-points, 7 steps) to 7.5 min (80 atoms, 15 k-points, 10 steps) on 16 vCPUs (AMD EPYC), summing to 26 min.", "r²SCAN+rVV10 single point with band energies, 2 runs (cell with vacuum): 59 s (40 atoms, 9 k-points, bands at 20 k-points) and 10 min (80 atoms, 40 k-points, bands at 17 k-points) on 16 vCPUs (AMD EPYC).", "r²SCAN+rVV10 single point with band energies (10 atoms, 3×3×3 k-mesh, bands at 1 k-point): 6 s on 4 vCPUs (AMD EPYC).", "HSE06 single point with band energies (10 atoms, 3×3×3 k-mesh, bands at 1 k-point): 22 s on 16 vCPUs (AMD EPYC).", "HSE06 single point, 2 runs (60 atoms, 6 k-points, cell with vacuum): 66 to 92 min each on 32 vCPUs (AMD EPYC).", "HSE06 single point (30 atoms, 4 k-points, cell with vacuum): 13 min on 16 vCPUs (Intel Xeon).", "Together these used 113 vCPU-hours.", "These runs were for 5 cuts of its faces together."]}}